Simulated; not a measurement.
{"material": "amorphous Al₈₀Y₂₀ oxide", "nominal_atomic_percent": {"Al": 32.0, "O": 60.0, "Y": 8.0}, "how_its_cells_were_made": "The learned potential PET-MAD-S 1.6 cooled 6 melts of about 100 atoms (starting temperature 3400 to 3900 K) at 75 to 85 K/ps, with its pressure corrected to DFT's, to 45% of their starting temperature, and then to 300 K in a few ps. VASP, in r²SCAN+rVV10 without spin, then relaxed each glass's atoms and volume at 0 K. Springs kept the hot anions from pairing. So fast a quench leaves more disorder than a real glass has, and the composition may really crystallise or unmix.", "cell": "Number 4 of 6. One cell's values scatter about the glass's.", "atoms_in_the_cell": {"Al": 32, "O": 60, "Y": 8}, "structure": {"method": "A learned potential's quench, last relaxed in r²SCAN+rVV10 by our DFT code.", "cubic_cell_side_angstrom": 10.584, "positions_angstrom": {"Al": [[6.47, 0.78, 9.17], [3.37, 0.83, 8.41], [4.51, 7.29, 7.62], [2.3, 0.68, 6.02], [1.28, 0.32, 3.61], [8.84, 9.59, 8.33], [3.23, 7.74, 0.08], [1.99, 6.01, 6.53], [10.1, 6.63, 1.6], [9.5, 10.41, 5.29], [9.29, 6.51, 4.1], [6.18, 3.45, 5.52], [2.6, 5.2, 2.09], [8.26, 6.69, 9.66], [1.55, 7.64, 3.9], [6.67, 2.28, 1.04], [2.45, 0.29, 0.84], [3.16, 5.23, 9.41], [3.72, 2.8, 0.29], [10.56, 9.21, 0.09], [6.66, 8.1, 3.42], [8.58, 2.13, 7.3], [3.98, 9.63, 3.81], [8.68, 3.88, 2.28], [7.75, 1.51, 3.75], [9.77, 5.27, 7.24], [2.96, 3.57, 6.54], [5.21, 9.42, 1.06], [0.68, 6.32, 9.64], [9.68, 0.97, 1.5], [0.78, 3.9, 0.69], [7.86, 9.26, 0.5]], "O": [[2.25, 9.24, 3.57], [8.01, 7.65, 4.47], [5.88, 6.59, 3.1], [9.7, 3.53, 7.45], [6.84, 2.33, 9.87], [2.55, 10.15, 7.48], [2.93, 4.86, 7.7], [4.43, 4.03, 9.82], [8.95, 5.59, 2.6], [8.38, 5.96, 8.03], [10.12, 0.48, 3.26], [4.38, 3.54, 5.52], [9.73, 6.01, 10.4], [1.26, 7.73, 0.02], [9.55, 5.47, 5.51], [4.93, 7.73, 0.66], [9.58, 1.42, 6.08], [7.93, 0.55, 8.1], [9.22, 9.16, 6.64], [7.85, 1.33, 1.99], [6.54, 5.13, 5.29], [4.71, 10.37, 2.45], [6.31, 10.23, 10.48], [2.98, 1.41, 10.05], [0.56, 6.34, 7.83], [9.03, 10.53, 0.17], [2.38, 3.42, 1.24], [2.42, 1.02, 2.43], [7.01, 2.88, 6.98], [4.07, 4.42, 2.83], [9.97, 2.89, 1.24], [3.25, 5.93, 0.58], [10.47, 9.32, 8.92], [5.37, 8.76, 4.49], [0.8, 5.31, 1.76], [7.8, 0.05, 4.76], [5.6, 5.93, 7.7], [3.5, 6.95, 6.21], [6.9, 8.91, 1.92], [3.86, 0.3, 5.11], [0.73, 0.02, 0.85], [7.08, 3.87, 1.62], [1.39, 4.71, 9.78], [0.79, 10.21, 5.41], [1.71, 4.47, 5.62], [5.1, 0.74, 8.08], [3.37, 9.52, 0.27], [2.68, 2.0, 7.23], [1.73, 1.82, 4.71], [4.95, 2.19, 1.34], [10.55, 7.41, 3.2], [7.96, 8.41, 9.35], [2.72, 6.53, 3.28], [3.33, 7.09, 8.96], [6.95, 5.77, 10.26], [9.35, 8.18, 0.97], [6.19, 2.13, 4.32], [5.75, 8.5, 7.18], [1.12, 7.26, 5.55], [8.8, 3.0, 3.83]], "Y": [[4.49, 5.79, 4.51], [7.19, 6.88, 6.42], [5.88, 10.35, 6.06], [6.44, 4.31, 8.77], [5.53, 5.65, 1.28], [0.91, 8.75, 7.1], [4.03, 2.19, 3.42], [10.53, 3.18, 5.16]]}}, "density": {"method": "The volume that VASP's r²SCAN+rVV10 gave after the learned potential's quench.", "known_error": "It was 4% from the measured density (root mean square) in 45 oxide glasses and dense films.", "g_per_cm3": 3.55}, "thermal_conductivity": {"method": "Calculated by the harmonic theory of Allen and Feldman, in r²SCAN+rVV10 without spin, by our plane-wave PAW DFT code. That relaxed the cell's atoms again at its volume, to 0.003 eV/Å, and found its force constants by perturbation theory, at 500 eV and Γ. They were interpolated to 4×4×4 wavevectors, with the long-ranged forces of the Born charges. A mode's diffusivity sums its couplings to the others by the heat flux, and we gave that sum's delta function a Gaussian's standard deviation of 1.4 meV, which is four spacings of the lower half of the modes. The modes have Bose–Einstein statistics, and the structure is frozen at every temperature. Anharmonicity, the long free paths of sound waves, any electrons' heat and a film's interfaces are left out.", "known_error": "It usually reads low, and it failed its check on films. For about 55 bulk oxide glasses at room temperature, it gave a median 0.8 of the measured value, and 0.65 to 1.1 for eight in ten. About a quarter of those were measured as diffusivities, which we multiplied by our own heat capacities. For 19 oxide and nitride films the median was 0.8 too, but that range was 0.5 to 1.6, and it predicted the changes between one laboratory's films no better than assuming none. In–Zn and In–Ga–Zn oxides read 0.45 to 0.75, and no oxide of Hf or Zr could be checked. Other temperatures are nearly unchecked, and the cold values can be much lower still, as Si₃N₄'s was at 100 K.", "at_300_k_w_per_m_k": 1.17, "along_x_y_and_z_at_300_k_w_per_m_k": [1.2, 1.09, 1.21], "by_temperature_w_per_m_k": {"100 K": 0.479, "150 K": 0.729, "200 K": 0.92, "250 K": 1.06, "300 K": 1.17, "400 K": 1.3, "500 K": 1.38, "600 K": 1.43}}, "dielectric_response": {"method": "Perturbation theory in r²SCAN+rVV10 by our DFT code, on a shifted 2×2×2 mesh, with the ions' part from the harmonic modes at Γ. One soft mode can dominate that part in a cell.", "known_error": "These weren't themselves checked against measurements. In 356 oxide cells both constants were a median 2% above those of a method in VASP, whose static constant erred by about 25% against measured oxides. That one was 1.6 to 1.8 times too high for five of nine films with much La or Zr, and only 0.4 to 0.6 of the four highest measured constants, those of Nb₂O₅, SrTa₂O₆, LaLuO₃ and a bismuth borate.", "electronic_dielectric_constant": 2.99, "static_dielectric_constant": 9.54, "mean_born_charges_e": {"Al": 2.72, "O": -1.93, "Y": 3.59}}, "run_times": ["r²SCAN+rVV10 relaxation, perturbation theory with a field and Allen–Feldman sums in our DFT code (100 atoms): 344 s on 16 vCPUs (AMD EPYC)."]}